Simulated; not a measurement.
{"formula": "Ca3Si2O6(OH)2·2H2O", "space_group": "Cc", "property": "large polarons", "method": {"name": "r²SCAN, by Fröhlich's model and Feynman's solution of it, from the band masses, the Born charges and the vibrations at Γ", "program": "dft", "known_error": "In our tests on six simple semiconductors and halides, the electrons' coupling lay within 20% of the value that follows from measurements in five (listed by Devreese, arXiv:cond-mat/0004497) and was half of it in CuCl (whose measured phonon we took from memory), and holes, edges of d or f bands and compounds of Pb, Bi or Po weren't tested."}, "notes": ["Masses are in electron masses, at the polar phonons' energy from each band edge, and α is the Fröhlich coupling. The model leaves out short-range forces, which can trap a carrier whatever its α.", "Here k is in the reciprocal vectors of the cell that is given.", "The remaining notes are on the crystal's structure and ground state.", "The gap in r²SCAN is typically 20 to 30% too narrow, by our tests."], "values": {"electron_frohlich_coupling": 2.61, "electron_polaron_binding_meV": 184, "electron_polaron_mass_m_e": 0.82, "hole_frohlich_coupling": 8.12, "hole_polaron_binding_meV": null, "hole_polaron_mass_m_e": null, "mean_longitudinal_polar_phonon_meV": 68}, "structure": {"cell": {"a": 16.212, "b": 5.627, "c": 11.612, "beta": 126.37}, "sites": [["Ca", "4a", 0, 0.2004, 0], ["Ca", "4a", 0.1187, 0.2195, 0.8212], ["Ca", "4a", 0.1836, 0.2878, 0.5786], ["H", "4a", 0.2979, 0.3002, 0.1577], ["H", "4a", 0.3233, 0.1554, 0.5223], ["H", "4a", 0.3267, 0.3665, 0.054], ["H", "4a", 0.3496, 0.0225, 0.7887], ["H", "4a", 0.4063, 0.262, 0.9522], ["H", "4a", 0.4375, 0.112, 0.0852], ["Si", "4a", 0.2222, 0.2314, 0.2888], ["Si", "4a", 0.4738, 0.1974, 0.7893], ["O", "4a", 0.0345, 0.0597, 0.3691], ["O", "4a", 0.0439, 0.4772, 0.8938], ["O", "4a", 0.1499, 0.0151, 0.1834], ["O", "4a", 0.1623, 0.4801, 0.2268], ["O", "4a", 0.2459, 0.1555, 0.4454], ["O", "4a", 0.2678, 0.3591, 0.0575], ["O", "4a", 0.3308, 0.2315, 0.3107], ["O", "4a", 0.3644, 0.1945, 0.7764], ["O", "4a", 0.4368, 0.2813, 0.0546], ["O", "4a", 0.4414, 0.159, 0.6293]], "relaxed_in": "r²SCAN", "starting_structure": "a calculated one from the Materials Project"}, "ground_state": {"method": "r²SCAN", "program": "dft", "energy_above_hull_meV_per_atom": 0, "magnetic_order": "none"}, "notes_on_the_results": {"notes": ["ε∞ is 2.70 and ε₀ is 8.04, and 1/ε∞ − 1/ε₀, as a mean over directions, is 0.246. The longitudinal polar modes that screen most lie between 26 and 164 meV. One mean stands for them only roughly.", "Electrons, at Γ: the conductivity mass is 0.48, and α uses ⟨√m⟩² = 0.48. Summed over the polar modes, α is 2.61, and with a mean phonon of 68 meV the length √(ħ/2mω) is 10.8 Å. The polaron is bound by 184 meV, and its mass is 0.82.", "Holes, at the zone-boundary point k = (1, 0, 0): the conductivity mass is 4.6, and α uses ⟨√m⟩² = 4.6, over 2 bands. Summed over the polar modes, α is 8.12, and with a mean phonon of 68 meV the length √(ħ/2mω) is 3.5 Å. The polaron is bound by 669 meV, and its mass is 270. With the band's anisotropy, the coupling adds to the polaron's mass, to first order, as α = 10.68 would in a round band. The bands' mixing, which is left out, would make the polaron heavier. By direction and band, the masses run from about 1.3 to 27 or more, so one mass stands for them only roughly. The polaron's binding and mass count as no value, since so strongly coupled a carrier may well trap itself and hop, which a large polaron's model doesn't describe. Many carriers would lie further from the edge than the band was followed, so the conductivity mass and the polaron's mass are rough.", "Each band within 0.12 eV of an edge is calculated out to 0.4 Å⁻¹ from it, and interpolated smoothly between the calculated directions. The conductivity mass is from the carriers' mean squared speed in those bands, by Boltzmann's weights. Their kT is set to two fifths of the phonons' energy, so that a parabolic band's current would be carried at that energy.", "For the coupling and the range of masses, a band is taken as a parabola in each direction, which understates α and the polaron's mass where it flattens further out. Where it doesn't reach the phonons' energy, the parabola is fitted where it comes nearest to that, and is rough. In the coupling, a split-off band counts by its Boltzmann factor at 300 K, or is left out if it's over 0.04 eV away and flat in some direction. A polaron's mass is the conductivity mass times the factor that Feynman's whole solution gives for the ellipsoid that best fits its band."]}, "run_times": {"this_property": ["r²SCAN DFPT Γ-point phonons, permittivity and Born charges with their ground state (42 atoms, 24 k-points, further k-points of its own for the field's response): 3.4 min on 16 vCPUs (Intel Xeon).", "r²SCAN single point with band energies, 2 runs (42 atoms, 24 k-points, bands at 105 k-points): 45 to 84 s each on 16 vCPUs (Intel Xeon).", "Together these used 89 vCPU-minutes."]}}